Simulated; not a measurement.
{"formula": "TaTe2", "space_group": "C2/m", "property": "surface energy and work function", "of": {"face": "(4 0 -1)", "termination": "Te, with Te at 0.83 Å, TaTe at 1.95 Å and Ta at 2.97 Å beneath it as cut"}, "method": {"name": "r²SCAN+rVV10 on a slab", "program": "dft", "known_error": "In our r²SCAN tests, work functions were 0.2 eV too low on average and up to 0.7 (37 faces of 16 crystals), and five elements' mean surface energies within 21% of measurement; compounds' are untested."}, "notes": ["The surface stress is rough: in our test on one face of a metal, it went from 0.8 to 1.9 N/m with the mesh and the thickness.", "Layers, chains or molecules can stay where the learned potential left them, with forces under the limit, so the outer atoms' moves are unsure.", "The cut isn't flat, but goes round some atoms.", "The cut breaks 3.1 Ta–Te (2.91 Å) bonds per nm², for the two new faces together.", "The slab is bare and stoichiometric. A learned potential (PET-OMat) chose its cut and starting positions, from which r²SCAN+rVV10 relaxed it. A reconstruction may have been missed, and no other thickness was tried.", "The values leave out spin–orbit coupling."], "structure": {"cell": {"a": 14.864, "b": 3.664, "c": 9.485, "beta": 111.48}, "sites": [["Ta", "2a", 0, 0, 0], ["Ta", "4i", 0.3612, 0, 0.71], ["Te", "4i", 0.0056, 0, 0.3061], ["Te", "4i", 0.2951, 0, 0.3807], ["Te", "4i", 0.3523, 0, 0.9854]], "relaxed_in": "r²SCAN+rVV10", "starting_structure": "a measured one from the Crystallography Open Database", "slab": {"atoms": 27, "thickness_A": 11.1, "surface_cell": {"a": 3.66, "b": 17.75, "gamma": 84.1}}}, "values": {"surface_energy_J_per_m2": 0.4, "work_function_eV": 5.04, "tensile_surface_stress_averaged_over_directions_N_per_m": 0.4, "outer_atoms_move_out_from_slab_middle_A": {"Te": -0.38}}, "ground_state": {"method": "r²SCAN+rVV10", "program": "dft", "energy_above_hull_meV_per_atom": 0, "magnetic_order": "none"}, "run_times": {"this_property": ["The learned potential PET-OMat, first guess at the structure, which DFT may not use (9 atoms): 10 s on 4 vCPUs (AMD EPYC).", "The learned potential PET-OMat, screening and relaxations of candidate slabs, 2 runs (at most 112 atoms): 37 s (1 face) and 1.8 min (14 faces) on 16 vCPUs (AMD EPYC).", "r²SCAN+rVV10 relaxation in a fixed cell, 2 runs (cell with vacuum): 4.3 min (18 atoms, 40 k-points, 6 steps) and 15 min (27 atoms, 30 k-points, 7 steps) on 16 vCPUs.", "r²SCAN+rVV10 single point, 4 runs: from 64 s (9 atoms, 900 k-points) to 3.1 min (27 atoms, 60 k-points, cell with vacuum) on 16 vCPUs, summing to 6.5 min.", "Together these used 7.5 vCPU-hours.", "These runs were for 2 cuts of its faces together."]}}